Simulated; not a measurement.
{"formula": "Sc2C", "space_group": "Fd-3m", "property": "relaxed structure and formation energy", "method": {"name": "r²SCAN", "program": "dft", "known_error": "On alloys and other crystals with few anions or none in our tests, it missed measured formation enthalpies by 0.05 eV per atom and volumes by 1.5% on average. Its competing phases and elements may have used any of our builds. Put on one zero, their energies agreed within 0.13 meV per atom in nine of ten, but about one magnetic run in fifty ended in another state."}, "notes": ["A learned potential took the relaxation's first steps, and DFT finished it. No distortion of lower symmetry was looked for, except any that an order of spins or orbitals brings, so the crystal may be unstable against one.", "The hull is built from a list of measured and predicted phases of these elements, in the same method. Most of those were relaxed by a learned potential and then loosely by DFT, which in a few left the potential's cell as it was.", "In our tests the cohesive energies of 22 transition metals missed by 0.4 eV per atom on average, and a compound carries its elements' errors in proportion.", "The states at the Fermi level are averaged over about 0.1 eV.", "The formation energy is relative to hcp Sc (ferromagnetic in r²SCAN, unlike the real metal; the moments lower that metal by about 40 meV per Sc atom) and graphite."], "structure": {"origin_choice": 2, "cell": {"a": 9.466}, "sites": [["Sc", "32e", 0.2414, 0.2414, 0.2414], ["C", "16c", 0, 0, 0]], "relaxed_in": "r²SCAN", "before_relaxation": {"source": "a calculated one from the Alexandria database", "space_group": "Fd-3m", "origin_choice": 2, "cell": {"a": 9.483}, "sites": [["Sc", "32e", 0.2412, 0.2412, 0.2412], ["C", "16c", 0, 0, 0]]}}, "values": {"formation_energy_eV_per_atom": -0.575, "energy_above_hull_meV_per_atom": 0, "cohesive_energy_eV_per_atom": 5.8, "band_gap_eV": 0.0, "states_at_fermi_level_per_eV_per_atom": 0.55, "unenhanced_sommerfeld_coefficient_mJ_per_K2_per_mol_of_atoms": 1.29, "density_g_per_cm3": 3.19, "volume_Å3_per_atom": 17.67, "magnetic_order": "none", "dimensions_of_bonding": 3, "is_polar": false, "nearest_neighbours_Å": {"Sc–C": 2.29}, "neighbours": {"Sc": "3 C at 2.29 Å and 12 Sc (3 at 3.12, 6 at 3.35 and 3 at 3.58 Å)", "C": "6 Sc at 2.29 Å [CSc₆ octahedron, angles 86 to 94°]"}, "lowest_mixture_of_other_formulas": [{"formula": "Sc4C3", "space_group": "I-43d", "share_of_atoms": 0.778, "formation_energy_eV_per_atom": -0.641, "structure_is_from": "the Materials Project"}, {"formula": "Sc", "share_of_atoms": 0.222}], "energy_above_that_mixture_meV_per_atom": -77}, "notes_on_the_results": {"notes": ["Through its 3 C, Sc shares edges with 3 Sc, and corners with 9 Sc (Sc–C–Sc 94 to 180°).", "Another structure of this formula, one built by analogy with a form of Lu₂C, in space group R-3m, lies 3 meV per atom below the crystal, which counts as a tie, and has nearly the same volume.", "No lower state came from starting with parallel or opposed spins."]}, "run_times": {"relaxation_and_ground_state": ["The learned potential PET-MAD, first guess at the structure, which DFT may not use (12 atoms): 19 s on 4 vCPUs (AMD EPYC).", "r²SCAN single point, 8 runs (12 atoms): from 8 s (432 k-points) to 44 s (6×6×6 k-mesh, spin-polarised, light settings) on 4 vCPUs (AMD EPYC), summing to 2.2 min.", "r²SCAN single point, 3 runs (spin-polarised, light settings): from 12 s (12 atoms, 6×6×6 k-mesh) to 15 s (24 atoms, 108 k-points) on 16 vCPUs (AMD EPYC), summing to 40 s.", "r²SCAN relaxation (12 atoms, 6×6×6 k-mesh, 5 steps): 13 s on 4 vCPUs (AMD EPYC).", "r²SCAN single point with band energies (12 atoms, 6×6×6 k-mesh, bands at 45 k-points): 15 s on 4 vCPUs (AMD EPYC).", "Together these used 23 vCPU-minutes."]}}